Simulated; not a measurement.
{"formula": "Y2Mn2O7", "space_group": "Fd-3m", "property": "refractive index and optical absorption", "method": {"name": "r²SCAN+U by independent particles, moved to HSE06's gap, without excitons, local fields, phonons or spin–orbit coupling", "program": "dft", "known_error": "We have no test on magnets, and in our tests on 54 other crystals with direct gaps over 1.2 eV, it missed the refractive index measured below the gap by 3% on average."}, "notes": ["In a magnet one shift for all transitions is crude, and those within an ion's own shell, which colour many such crystals, are missing.", "The onsets share the error of HSE06's gap. In our tests on 44 magnetic insulators of 3d metals, HSE06 missed the measured gap, mostly an edge of absorption, by 0.7 eV on average, and was usually too wide.", "The remaining notes are on the crystal's structure and ground state.", "In our tests on oxides, the gap in r²SCAN with a U missed measured ones by 0.5 eV on average, and was about as often too wide as too narrow.", "r²SCAN+U can choose the wrong magnetic order, or give one to a crystal that really has none."], "caution": "Some of these results are doubtful; see the notes after them.", "values": {"refractive_index_at_long_wavelengths": 2.42, "electronic_permittivity": 5.85, "refractive_index_at_589_nm": 2.61, "abbe_number": null, "onset_of_direct_absorption_at_1_per_μm_eV": 2.69, "onset_above_band_gap_eV": 0.05, "onset_of_direct_absorption_at_10_per_μm_eV": 3.19, "direct_absorption_at_589_nm_per_μm": 0, "efficiency_of_an_ideal_solar_cell_0.5_μm_thick_by_direct_absorption_percent": 8.6}, "structure": {"origin_choice": 2, "cell": {"a": 9.914}, "sites": [["Y", "16c", 0, 0, 0], ["Mn", "16d", 0.5, 0.5, 0.5], ["O", "8a", 0.125, 0.125, 0.125], ["O", "48f", 0.4219, 0.125, 0.125]], "relaxed_in": "r²SCAN+U (U = 1.7 eV on Mn)", "starting_structure": "a measured one from the Crystallography Open Database"}, "ground_state": {"method": "r²SCAN+U", "program": "dft", "energy_above_hull_meV_per_atom": 0, "magnetic_order": "ferromagnetic"}, "notes_on_the_results": {"notes": ["Every transition is moved up by 0.85 eV, which makes the least direct gap 2.64 eV, as in HSE06. That is also its band gap.", "The transition across r²SCAN+U's least direct gap, at Γ, is weak: its Kane energy 2|p|²/m is 0.40 eV, as a mean over polarisations. Several states lie at each end, and the Kane energy is summed over those at one end. The first transition at that point whose mean Kane energy is 1 eV or more lies 0.58 eV higher.", "Up to 10 eV, the mean ε₂, smoothed, has peaks of 5.2 at 3.5 eV, 7.2 at 5.0 eV, 3.9 at 8.7 eV and 4.6 at 9.7 eV.", "The index rises by 0.2047 from 656 to 486 nm, for an Abbe number of 7.8, which doesn't count, since the crystal absorbs at or near those wavelengths.", "Sunlight (AM1.5G) offers 4.6 mA/cm² above the band gap of 2.64 eV, of which a film 500 nm thick on a mirror, with no reflection at its front, absorbs 4.0. With only the radiative loss of a perfect absorber with that gap, a film's efficiency would be 8.6%."]}, "run_times": {"this_property": ["HSE06 single point with band energies (22 atoms, 3×3×3 k-mesh, bands at 1 k-point, spin-polarised): 37 s on 16 vCPUs (AMD EPYC).", "r²SCAN+U single point with independent-particle optics, 2 runs (22 atoms, 6×6×6 k-mesh, spin-polarised): 56 s (1 k-point for the optics, 70 empty bands) and 13 min (98 empty bands) on 4 vCPUs (AMD EPYC).", "Together these used 65 vCPU-minutes."]}}